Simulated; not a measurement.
{"formula": "C3H5F5O2S", "space_group": "P2_1/c", "property": "electric field gradients and quadrupole couplings", "method": {"name": "r²SCAN+rVV10", "program": "dft", "known_error": "In our tests on 74 crystals, 83 quadrupole couplings of various elements lay typically 10% from the measured ones, and within 25% four times in five, though small ones can be far off."}, "notes": ["The gradients are for atoms at rest. Vzz is the tensor's principal value of largest size. A coupling is the size of eQVzz/h, for the isotope's tabulated quadrupole moment Q (Stone, IAEA, INDC(NDS)-0833, 2021). A site's number counts its element's sites in the structure's order.", "Our tests had no ²H. Where water or a CH₃, NH₃ or NH₄ group turns, a measured coupling is an average, and can be far smaller.", "The remaining notes are on the crystal's structure and ground state.", "In a crystal of molecules, the gap in r²SCAN+rVV10 was typically 35 to 45% narrower than by G₀W₀ in our tests."], "structure": {"cell": {"a": 5.507, "b": 12.293, "c": 9.683, "beta": 113.55}, "sites": [["C", "4e", 0.1386, 0.0656, 0.3691], ["C", "4e", 0.175, 0.2348, 0.2287], ["C", "4e", 0.2337, 0.1147, 0.2576], ["H", "4e", -0.0161, 0.2432, 0.729], ["H", "4e", 0.1278, 0.0719, 0.1511], ["H", "4e", 0.1826, 0.2408, 0.6227], ["H", "4e", 0.1335, 0.5643, 0.9734], ["H", "4e", 0.4421, 0.095, 0.2888], ["O", "4e", 0.0052, 0.6149, 0.0826], ["O", "4e", 0.2156, 0.5351, 0.9046], ["S", "4e", 0.4154, 0.1751, 0.8664], ["F", "4e", 0.2034, 0.1286, 0.928], ["F", "4e", 0.3424, 0.0767, 0.747], ["F", "4e", 0.3706, 0.5952, 0.5156], ["F", "4e", 0.3549, 0.7135, 0.6841], ["F", "4e", 0.4928, 0.7353, 0.001]], "relaxed_in": "r²SCAN+rVV10", "starting_structure": "a measured one from the Crystallography Open Database"}, "values": {"sites": {"C1": {"Vzz_1e21_V_per_m2": 4.08, "asymmetry": 0.74}, "C2": {"Vzz_1e21_V_per_m2": 3.61, "asymmetry": 0.39}, "C3": {"Vzz_1e21_V_per_m2": 1.13, "asymmetry": 0.73}, "H1": {"Vzz_1e21_V_per_m2": 2.71, "asymmetry": 0.07, "isotope": "2H", "quadrupole_coupling_size_MHz": 0.187, "highest_NQR_line_MHz": 0.144}, "H2": {"Vzz_1e21_V_per_m2": 2.69, "asymmetry": 0.05, "isotope": "2H", "quadrupole_coupling_size_MHz": 0.186, "highest_NQR_line_MHz": 0.142}, "H3": {"Vzz_1e21_V_per_m2": 2.68, "asymmetry": 0.07, "isotope": "2H", "quadrupole_coupling_size_MHz": 0.185, "highest_NQR_line_MHz": 0.142}, "H4": {"Vzz_1e21_V_per_m2": 2.4, "asymmetry": 0.15, "isotope": "2H", "quadrupole_coupling_size_MHz": 0.166, "highest_NQR_line_MHz": 0.131}, "H5": {"Vzz_1e21_V_per_m2": 2.72, "asymmetry": 0.05, "isotope": "2H", "quadrupole_coupling_size_MHz": 0.188, "highest_NQR_line_MHz": 0.143}, "O1": {"Vzz_1e21_V_per_m2": -13.4, "asymmetry": 0.3, "Vzz_axis": "at 87° to its shortest bond (to C)", "isotope": "17O", "quadrupole_coupling_size_MHz": 8.3, "highest_NQR_line_MHz": 2.45}, "O2": {"Vzz_1e21_V_per_m2": 12.4, "asymmetry": 0.19, "Vzz_axis": "at 46° to the line to its nearest atom, an H", "isotope": "17O", "quadrupole_coupling_size_MHz": 7.7, "highest_NQR_line_MHz": 2.29}, "S": {"Vzz_1e21_V_per_m2": -11.5, "asymmetry": 0.04, "isotope": "33S", "quadrupole_coupling_size_MHz": 19.3, "highest_NQR_line_MHz": 9.64}, "F1": {"Vzz_1e21_V_per_m2": 26.4, "asymmetry": 0.05}, "F2": {"Vzz_1e21_V_per_m2": 26.3, "asymmetry": 0.01}, "F3": {"Vzz_1e21_V_per_m2": 28.7, "asymmetry": 0.01}, "F4": {"Vzz_1e21_V_per_m2": 26.2, "asymmetry": 0.02}, "F5": {"Vzz_1e21_V_per_m2": 25.7, "asymmetry": 0.02}}}, "ground_state": {"method": "r²SCAN+rVV10", "program": "dft", "energy_above_hull_meV_per_atom": 250, "magnetic_order": "none"}, "notes_on_the_results": {"notes": ["By Löwdin's projections, O1's p orbital along the axis of Vzz holds 1.81 electrons, and the two across it 1.49 each on average; O2's p orbital along the axis of Vzz holds 1.36 electrons, and the two across it 1.73 each on average. These counts move charge from anions to cations, so they compare only between sites with like neighbours, and to about 0.03 electron. In our tests such counts followed large changes of a gradient, but not always those of about 10%.", "The remaining notes are on the crystal's structure and ground state.", "Its volume ends 12% smaller than in the measured structure from which it began. The calculation leaves out thermal and zero-point expansion."]}, "run_times": {"this_property": ["r²SCAN+rVV10 single point with electric field gradients (64 atoms, 72 k-points): 46 s on 16 vCPUs (Intel Xeon).", "r²SCAN+rVV10 single point (64 atoms, 72 k-points): 63 s on 16 vCPUs (Intel Xeon).", "Together these used 29 vCPU-minutes."]}}